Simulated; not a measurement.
{"film": "amorphous In–Ga oxide (In:Ga = 1:5)", "defect": "none", "method": "Plane-wave PAW DFT in VASP 6.6.1, with the potentials In_d, Ga_d_GW, Zn, O and H, at 450 eV, in a periodic amorphous cell of about 72 metal atoms, made self-consistent at the one k-point (¼, ¼, ¼). Each run begins with a rough one in PBEsol, which in a charged cell gives a BRMIX warning, as it starts from neutral atoms. Every run is a single point at a structure that r²SCAN relaxed in our DFT code, in a cell that a learned potential had quenched. r²SCAN and LAK are meta-GGAs, and HSE06 is a screened hybrid. A shift is a core electron's binding energy, as XPS sees it, less its element's mean in the perfect cell. An initial-state shift has no hole, and is that of the depth of r²SCAN's 1s level, for the metals too. A shift with the hole comes from the cost in total energy of taking an electron from one atom's O 1s, In 3d, Ga 2p or Zn 2p shell and out of the cell, while the valence electrons relax, without spin, and the atoms and the other core electrons are held. That cost less the 1s level's depth is set against its mean over eight O, or two atoms of that metal, drawn at random from the perfect cell, and the difference is added to the initial-state shift. So a cell's drawn atoms of one element have the same mean shift in every method, and the methods' agreement on the metals is partly by construction. The crystals were relaxed in r²SCAN in VASP, and then run likewise. In, Ga and Zn count as bonded to O within 2.65, 2.35 and 2.5 Å, and to H within 2.45, 2.2 and 2.25, and H to O within 1.3.", "film's_making": "The film is modelled by 8 cubic, periodic and stoichiometric cells of 180 atoms, with no surface and no hydrogen of their own. A learned potential cooled each from a melt, at 10 K/ps from 1,900 to 700 K, at no pressure. r²SCAN relaxed the cells to zero pressure, though a cube keeps a shear stress of about 1 GPa, and aged them: it put a vacancy (neutral, and +2) or a proton at each O, or a hydride beside each metal atom, relaxed, undid that and relaxed again, and kept any form that was over 0.04 eV lower with no O–O or metal–metal bond. A wider search can still find lower ones. A sputtered or ALD film isn't made so, and its structure may differ.", "known_errors": "An initial-state shift can have the wrong sign beside a defect: in our first 450 or so defects, r²SCAN's hole added 0.4 to 1.0 eV at a hydroxyl, and took 0.3 to 1.0 eV from a metal with trapped electrons, 0.2 ± 0.1 from a hydride's metal and 0.1 ± 0.2 from an O beside a vacancy. Beside a charged defect that was alone, with no free carriers, the shifts would be roughly 0.2 eV higher for each positive charge and lower for each negative one, which can be 100% of them, and that isn't added. The few drawn atoms leave the zero of the shifts with a hole unsure by about 0.04 eV, or 8% of a shift of 0.5 eV. In five defects' cells, a cutoff of 600 eV or four k-points moved r²SCAN's shifts by at most 0.01 eV, or 2% of their mean size. Between gases, such shifts were within about 5% of those of PySCF with all electrons, though each metal had only two or three gases. No larger cell was tried, and no second code has repeated a film.", "lab_check": "Against hydroxyls' measured O 1s shifts in eight crystalline hydroxides and oxyhydroxides, r²SCAN's were 14% (0.16 eV) off on average, mostly too small, which passes our bar of 25%. LAK's and HSE06's were 12% off. In amorphous InGaZnO₄, ZnGa₂O₄ and ZnAl₂O₄, seven separations of O 1s from a metal's line, less the same in that metal's own oxide, were 92% (0.23 eV) off in r²SCAN, which misses that bar, though the sources themselves scatter by 0.1 to 0.3 eV. The shifts of metal–metal bonds in GaSe and InSe had the right sign and were 33% too small, but are too few for a test. No shift at a vacancy or a hydride was checked.", "series": "XPS shifts: perfect cells of amorphous In–Ga oxide (In:Ga = 1:5)", "cell": {"name": "cell 1", "atoms": "In12 Ga60 O108", "side_Å": 12.97, "film's_density_g/cm³": 5.5}, "atoms": [{"line": "In 3d of atom 1", "neighbours": "O at 2.07, 2.07, 2.12, 2.13 and 2.37 Å; nearest metal Ga at 3.06 Å", "initial-state_shift_in_r²SCAN_eV": 0.34, "shift_with_the_hole_eV": {"r²SCAN": 0.29, "LAK": 0.31, "HSE06": 0.29}}, {"line": "In 3d of atom 5", "neighbours": "O at 2.05, 2.10, 2.11, 2.16, 2.25 and 2.36 Å; nearest metal Ga at 3.00 Å", "initial-state_shift_in_r²SCAN_eV": -0.44, "shift_with_the_hole_eV": {"r²SCAN": -0.38, "LAK": -0.4, "HSE06": -0.39}}, {"line": "Ga 2p of atom 38", "neighbours": "O at 1.89, 1.90, 1.96, 1.97 and 2.05 Å; nearest metal Ga at 2.89 Å", "initial-state_shift_in_r²SCAN_eV": -0.06, "shift_with_the_hole_eV": {"r²SCAN": -0.04, "LAK": -0.04, "HSE06": -0.03}}, {"line": "Ga 2p of atom 48", "neighbours": "O at 1.84, 1.87, 1.89, 1.94 and 2.10 Å; nearest metal Ga at 2.84 Å", "initial-state_shift_in_r²SCAN_eV": -0.49, "shift_with_the_hole_eV": {"r²SCAN": -0.51, "LAK": -0.52, "HSE06": -0.53}}, {"line": "O 1s of atom 74", "neighbours_(and_how_many_O_each_metal_has)": "Ga at 1.89 Å (4 O), Ga at 1.89 Å (4 O), Ga at 1.91 Å (5 O)", "initial-state_shift_in_r²SCAN_eV": 0.21, "shift_with_the_hole_eV": {"r²SCAN": 0.22, "LAK": 0.24, "HSE06": 0.22}}, {"line": "O 1s of atom 85", "neighbours_(and_how_many_O_each_metal_has)": "Ga at 1.83 Å (4 O), Ga at 1.85 Å (4 O), Ga at 1.98 Å (5 O)", "initial-state_shift_in_r²SCAN_eV": 0.75, "shift_with_the_hole_eV": {"r²SCAN": 0.76, "LAK": 0.77, "HSE06": 0.8}}, {"line": "O 1s of atom 103", "neighbours_(and_how_many_O_each_metal_has)": "Ga at 1.81 Å (4 O), Ga at 2.03 Å (6 O), In at 2.20 Å (5 O)", "initial-state_shift_in_r²SCAN_eV": 0.01, "shift_with_the_hole_eV": {"r²SCAN": -0.19, "LAK": -0.19, "HSE06": -0.21}}, {"line": "O 1s of atom 114", "neighbours_(and_how_many_O_each_metal_has)": "Ga at 1.84 Å (4 O), Ga at 1.90 Å (5 O), Ga at 1.98 Å (6 O)", "initial-state_shift_in_r²SCAN_eV": -0.2, "shift_with_the_hole_eV": {"r²SCAN": -0.22, "LAK": -0.23, "HSE06": -0.23}}, {"line": "O 1s of atom 125", "neighbours_(and_how_many_O_each_metal_has)": "Ga at 1.84 Å (4 O), Ga at 1.88 Å (5 O), Ga at 2.07 Å (5 O)", "initial-state_shift_in_r²SCAN_eV": -0.56, "shift_with_the_hole_eV": {"r²SCAN": -0.58, "LAK": -0.57, "HSE06": -0.6}}, {"line": "O 1s of atom 163", "neighbours_(and_how_many_O_each_metal_has)": "Ga at 1.80 Å (4 O), Ga at 1.85 Å (5 O), Ga at 1.93 Å (5 O)", "initial-state_shift_in_r²SCAN_eV": -0.35, "shift_with_the_hole_eV": {"r²SCAN": -0.18, "LAK": -0.2, "HSE06": -0.19}}, {"line": "O 1s of atom 173", "neighbours_(and_how_many_O_each_metal_has)": "Ga at 1.81 Å (4 O), Ga at 1.85 Å (4 O), Ga at 1.97 Å (5 O)", "initial-state_shift_in_r²SCAN_eV": 0.19, "shift_with_the_hole_eV": {"r²SCAN": 0.32, "LAK": 0.32, "HSE06": 0.33}}, {"line": "O 1s of atom 177", "neighbours_(and_how_many_O_each_metal_has)": "Ga at 1.85 Å (4 O), Ga at 1.92 Å (5 O), Ga at 1.98 Å (5 O)", "initial-state_shift_in_r²SCAN_eV": -0.16, "shift_with_the_hole_eV": {"r²SCAN": -0.24, "LAK": -0.24, "HSE06": -0.25}}], "initial-state_shifts_of_all_its_atoms_in_r²SCAN_eV": {"In": {"atoms": 12, "standard_deviation": 0.32, "least": -0.58, "most": 0.42, "mean_by_neighbours,_where_three_or_more_have_them": {"the 6 with 5 O": 0.15, "the 6 with 6 O": -0.15}}, "Ga": {"atoms": 60, "standard_deviation": 0.27, "least": -0.55, "most": 0.58, "mean_by_neighbours,_where_three_or_more_have_them": {"the 31 with 4 O": 0.05, "the 25 with 5 O": 0.0, "the 4 with 6 O": -0.4}}, "O": {"atoms": 108, "standard_deviation": 0.36, "least": -0.89, "most": 0.76, "mean_by_neighbours,_where_three_or_more_have_them": {"the 50 with Ga3": 0.03, "the 4 with Ga4": 0.22, "the 4 with In2Ga": -0.29, "the 7 with In2Ga2": 0.06, "the 36 with InGa2": -0.06, "the 5 with InGa3": 0.25}}}, "mean_binding_energy_of_O_1s_less_a_metal_line's,_less_the_same_in_its_crystalline_oxide_eV": {"In 3d, against In₂O₃": {"r²SCAN": 0.27, "LAK": 0.28, "HSE06": 0.24}, "Ga 2p, against β-Ga₂O₃": {"r²SCAN": -0.11, "LAK": -0.1, "HSE06": -0.11}}, "mean_seconds_for_one_hole_on_16_vCPUs,_with_the_last_two_starting_from_r²SCAN's_orbitals": {"the start in PBEsol": 281, "r²SCAN": 444, "LAK": 520, "HSE06": 3131}, "run_times": ["r²SCAN ground state, with core levels and field gradients, in VASP (180 atoms): 590 s on 16 vCPUs (Intel Xeon).", "single points with a core hole in r²SCAN, then LAK, then HSE06, in VASP, 12 runs (180 atoms): 3,338 to 5,541 s each on 16 vCPUs (AMD EPYC, Intel Xeon).", "LAK ground state, with core levels and field gradients, in VASP (180 atoms): 637 s on 16 vCPUs (AMD EPYC).", "HSE06 ground state, with core levels and field gradients, in VASP (180 atoms): 4,637 s on 16 vCPUs (AMD EPYC)."]}